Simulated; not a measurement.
{"formula": "Ti4CoGa", "space_group": "P4/mcc", "property": "Bader charges", "method": {"name": "r²SCAN, with Bader's analysis of the density", "program": "our DFT code", "known_error": "In our tests on over 100 crystals, our DFT code's and VASP's mean charges of an element differed by 0.01 e in the median, and by about 0.3 e at most, in perchlorates, where our DFT code's match a calculation with all the electrons."}, "notes": ["A Bader charge is not an oxidation state: in a salt it's usually smaller, and in an alloy it also counts how the atoms share the space.", "Our own script averages the atoms' charges, and gives any maximum of the density on a bond between two like atoms of a non-metal or metalloid to those atoms.", "Electrons between the atoms, as in an electride, count as an atom's unless the density has a maximum there.", "The remaining notes are on the crystal's structure and ground state.", "r²SCAN puts the magnetic metals Cr, Fe and Co too low in energy beside many of their compounds, so one that has been made can seem unstable, most of all where that element is among its competing phases."], "caution": "The crystal's structure or ground state is in some doubt; see the notes after the results.", "structure": {"cell": {"a": 6.086, "c": 5.097}, "sites": [["Ti", "8m", 0.1449, 0.3239, 0], ["Co", "2a", 0, 0, 0.25], ["Ga", "2c", 0.5, 0.5, 0.25]], "relaxed_in": "r²SCAN", "starting_structure": "a calculated one from the Alexandria database"}, "values": {"mean_charges_e": {"Ti": 0.88, "Co": -2.06, "Ga": -1.48}, "mean_basin_volumes_Å3": {"Ti": 13.5, "Co": 19.2, "Ga": 21.3}}, "ground_state": {"method": "r²SCAN", "program": "our DFT code", "energy_above_hull_meV_per_atom": 108, "magnetic_order": "ferrimagnetic", "kind_of_order_is_decided_in_this_method": false}, "notes_on_the_results": {"notes": ["The remaining notes are on the crystal's structure and ground state.", "The magnetic order is undecided, since the lowest states are too close to rank with confidence. DFT often gives a metal weak moments that the real one lacks, so this one's may not be real.", "In its magnetic order, a distortion shifts atoms by up to 0.02 Å, which is averaged out in the structure that is given."]}, "run_times": {"this_property": ["Our DFT code, r²SCAN single point with Bader charges (24 atoms, 256 k-points, spin-polarised): 3.9 min on 16 vCPUs (Intel Xeon)."]}}